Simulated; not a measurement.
{"material": "amorphous Hf₆₀Ti₂₇La₁₃ oxide", "family": "amorphous high-κ oxides", "design": {"base": "Hf", "second": "Ti", "second_percent": 27, "third": "La", "third_percent": 13, "fourth": null, "fourth_percent": 0, "nitrogen": 0}, "nominal_atomic_percent": {"Hf": 20.44, "La": 4.43, "O": 65.93, "Ti": 9.2}, "method": "One cell of this glass, which learned potentials quenched from the melt and DFT then relaxed. One cell's values scatter about the glass's. Springs kept the hot anions from pairing. So fast a quench leaves more disorder than a real glass has, and the composition may really crystallise or unmix. VASP then calculated the cells in r²SCAN+rVV10 at one k-point, without spin. A cell counts as relaxed if no force is over 0.15 eV/Å. A learned potential proposes how the ions follow a strain or a field, and directions in which it slides are pinned. That can leave one cell's modulus a fifth too high. The moduli are Voigt's averages, an upper bound. Neighbours are counted within 1.32 times the cation's usual distance to its three nearest anions, and their means are over the cations. The mean bond length averages each kind of bond's median. The formation energy is from the elements' crystals and molecules, whose runs had their own cutoff and k-meshes, with no correction. The electrons' responses are plain r²SCAN's. The spectrum is of independent electrons on a finer mesh, with the empty bands raised by HSE06's shift. Tauc's line is fitted where α is 30,000 to 200,000 per cm, and no gap is given where it ends well below the cells' lowest transitions. The index is at 633 nm, from ε∞ in a finite field, with that spectrum's dispersion.", "check_against_measurements": {"summary": "Against measurements on dense films and bulk glasses of oxides and oxynitrides, this method's mean error, and its root-mean-square error in a change, were: density 1% low and 5% (45 cases); Young's modulus 18% low and 21% (29 cases); index 1% high and 3% (34 cases); dielectric constant κ 3% low and 37% (76 cases); Tauc gap 13% low and 23% (31 cases, and 1 with no value). Over amorphous materials of all sorts, they were 1% high and 2% for 50 bond lengths, and 1% high and 13% for 53 coordination numbers. No formation energy or thermal conductivity was compared.", "properties": {"density": {"bar": "met", "least_change_taken_as_resolved": "12%"}, "Young's modulus": {"bar": "missed, with an error in a change of 21% (23% among films), against a bar of 11% and 64% for predicting no change", "least_change_taken_as_resolved": "26%"}, "refractive index": {"bar": "missed, with an error in a change of 4.1% among films, against a bar of 3.5% and 19% for predicting no change", "least_change_taken_as_resolved": "7%"}, "dielectric constant κ": {"bar": "missed, with an error in a change of 37% (45% among films), against a bar of 15% and 90% for predicting no change", "least_change_taken_as_resolved": "57%"}, "Tauc gap": {"bar": "missed, with an error in a change of 23%, against a bar of 9% and 39% for predicting no change", "least_change_taken_as_resolved": "26%"}, "mean bond length": {"bar": "missed, with an error in a change of 2.7% among films, against a bar of 2% and 22% for predicting no change", "least_change_taken_as_resolved": "4%"}, "mean coordination number": {"bar": "missed, with an error in a change of 13% (15% among films), against a bar of 10% and 69% for predicting no change", "least_change_taken_as_resolved": "17%"}}}, "atoms_in_the_cell": {"Hf": 20, "La": 6, "O": 67, "Ti": 9}, "density_g_per_cm3": 7.612, "youngs_modulus_gpa": 129.144, "mean_coordination": 6.429, "mean_bond_length_angstrom": 2.157, "formation_energy_ev_per_atom": -3.653, "static_dielectric_constant": 23.98, "refractive_index": 2.165, "tauc_gap_ev": 4.45, "bulk_modulus_gpa": 119.648, "shear_modulus_gpa": 48.914, "electronic_dielectric_constant": 4.513, "hse06_gap_between_levels_at_gamma_ev": 4.551, "failures": [], "structure_from_the_learned_potential": {"cubic_cell_side_angstrom": 10.93, "positions_angstrom": {"Hf": [[0.455, 8.523, 5.703], [8.421, 5.973, 4.925], [5.089, 10.537, 3.51], [5.579, 6.763, 7.937], [8.967, 1.188, 9.003], [2.541, 4.178, 2.996], [3.508, 7.135, 10.464], [8.605, 3.106, 1.136], [8.403, 8.714, 3.468], [0.011, 5.352, 0.165], [5.272, 5.059, 4.966], [3.718, 1.56, 1.464], [0.012, 6.574, 3.158], [5.079, 7.289, 2.805], [5.895, 2.498, 9.346], [3.607, 9.111, 5.958], [9.169, 0.585, 5.898], [7.302, 6.305, 10.605], [5.77, 10.698, 7.601], [0.739, 2.029, 0.251]], "La": [[3.731, 2.37, 6.361], [1.533, 10.269, 8.929], [2.224, 9.536, 1.624], [6.977, 10.366, 0.478], [0.07, 3.595, 6.099], [8.608, 8.534, 7.899]], "O": [[5.067, 2.353, 0.249], [9.818, 1.945, 7.217], [3.719, 10.309, 7.624], [6.293, 1.069, 2.89], [4.053, 8.769, 3.868], [8.379, 7.983, 5.399], [7.25, 4.364, 4.623], [9.917, 1.288, 1.086], [8.866, 6.762, 3.05], [3.878, 3.213, 8.737], [10.683, 8.324, 9.274], [1.933, 9.878, 5.117], [10.692, 7.286, 1.08], [8.671, 10.607, 4.15], [5.433, 7.324, 9.909], [8.853, 4.653, 6.555], [1.511, 6.667, 4.9], [6.489, 9.022, 2.743], [10.581, 1.409, 4.617], [6.118, 8.678, 7.526], [10.564, 3.609, 1.072], [7.908, 10.927, 7.457], [2.008, 8.09, 7.103], [2.407, 0.811, 0.086], [10.236, 5.161, 4.391], [4.49, 10.547, 1.499], [5.229, 3.036, 4.669], [1.27, 3.738, 10.099], [1.609, 6.321, 10.006], [4.31, 7.126, 6.156], [9.125, 9.808, 1.817], [10.414, 7.14, 6.878], [10.169, 5.626, 9.232], [7.694, 2.044, 5.474], [3.402, 4.669, 5.855], [5.957, 6.103, 1.313], [3.552, 7.567, 1.471], [7.811, 1.895, 10.631], [8.704, 2.253, 2.993], [1.708, 1.253, 6.274], [1.989, 2.642, 1.783], [3.692, 4.974, 0.003], [0.712, 0.144, 2.828], [8.766, 5.123, 0.45], [0.42, 9.953, 0.251], [1.268, 5.423, 2.07], [3.675, 6.085, 8.45], [3.331, 0.778, 3.518], [10.35, 9.962, 6.643], [5.154, 10.535, 5.538], [5.937, 0.365, 9.508], [10.707, 8.47, 3.8], [4.249, 3.438, 2.267], [7.709, 2.885, 8.374], [1.426, 5.196, 7.529], [7.481, 6.514, 8.584], [1.84, 2.986, 4.427], [2.763, 8.928, 10.234], [6.837, 3.649, 2.047], [5.658, 1.816, 7.383], [10.913, 1.245, 9.459], [6.27, 4.385, 10.246], [8.083, 8.098, 0.011], [6.374, 6.649, 4.271], [6.041, 4.902, 6.905], [4.004, 5.69, 3.466], [8.848, 10.271, 9.86]], "Ti": [[1.527, 0.946, 4.495], [7.456, 3.537, 6.673], [6.941, 2.586, 3.725], [9.979, 8.857, 0.12], [2.795, 4.523, 9.365], [0.38, 6.676, 8.457], [5.356, 4.278, 0.962], [2.585, 6.205, 6.407], [9.864, 0.561, 2.771]]}}, "structure_relaxed_by_dft": {"cubic_cell_side_angstrom": 10.881, "positions_angstrom": {"Hf": [[0.427, 8.492, 5.712], [8.441, 5.939, 4.951], [5.099, 10.494, 3.469], [5.563, 6.733, 7.897], [8.949, 1.233, 8.986], [2.541, 4.134, 2.948], [3.498, 7.083, 10.384], [8.522, 3.078, 1.138], [8.331, 8.638, 3.485], [0.064, 5.166, 0.213], [5.254, 5.098, 4.933], [3.734, 1.555, 1.422], [0.052, 6.593, 3.164], [5.079, 7.278, 2.75], [5.874, 2.518, 9.287], [3.582, 9.083, 5.876], [9.093, 0.54, 5.91], [7.328, 6.242, 10.542], [5.721, 10.663, 7.569], [0.627, 1.629, 0.534]], "La": [[3.715, 2.38, 6.35], [1.532, 10.277, 8.859], [2.244, 9.487, 1.582], [6.999, 10.435, 0.498], [0.095, 3.563, 6.08], [8.565, 8.522, 7.962]], "O": [[5.048, 2.402, 0.231], [9.8, 1.905, 7.183], [3.662, 10.358, 7.508], [6.277, 1.089, 2.808], [4.019, 8.75, 3.82], [8.399, 7.95, 5.425], [7.223, 4.385, 4.577], [9.514, 1.139, 1.066], [8.87, 6.721, 3.06], [3.857, 3.208, 8.678], [10.678, 8.288, 9.283], [1.888, 9.878, 5.025], [10.747, 7.317, 1.105], [8.522, 10.553, 4.151], [5.443, 7.247, 9.875], [8.828, 4.599, 6.524], [1.517, 6.709, 4.887], [6.456, 8.986, 2.683], [10.535, 1.218, 4.594], [6.068, 8.652, 7.517], [10.515, 3.384, 1.056], [7.841, 10.879, 7.442], [2.031, 8.118, 7.038], [2.441, 0.726, 0.081], [10.257, 5.153, 4.409], [4.506, 10.486, 1.458], [5.235, 3.034, 4.679], [1.282, 3.672, 10.095], [1.601, 6.23, 9.997], [4.312, 7.085, 6.087], [9.116, 9.676, 1.863], [10.384, 7.085, 6.893], [10.088, 5.568, 9.254], [7.678, 2.038, 5.445], [3.342, 4.669, 5.755], [5.988, 6.096, 1.305], [3.544, 7.533, 1.439], [7.685, 1.94, 10.535], [8.696, 2.28, 3.043], [1.68, 1.299, 6.238], [2.041, 2.686, 1.656], [3.695, 4.956, 0.021], [0.69, 0.499, 2.513], [8.799, 5.074, 0.526], [0.377, 10.071, 0.245], [1.215, 5.35, 2.053], [3.633, 6.108, 8.375], [3.317, 0.752, 3.46], [10.312, 9.92, 6.705], [5.166, 10.478, 5.488], [5.849, 0.381, 9.471], [10.651, 8.502, 3.799], [4.276, 3.399, 2.294], [7.701, 2.908, 8.321], [1.429, 5.138, 7.545], [7.471, 6.464, 8.521], [1.805, 2.934, 4.349], [2.714, 8.862, 10.156], [6.802, 3.654, 2.062], [5.673, 1.834, 7.318], [10.859, 1.316, 9.508], [6.292, 4.387, 10.204], [8.15, 8.047, 10.813], [6.373, 6.687, 4.26], [5.986, 4.88, 6.872], [4.013, 5.669, 3.395], [8.798, 10.266, 9.8]], "Ti": [[1.53, 0.93, 4.463], [7.399, 3.5, 6.629], [6.887, 2.611, 3.707], [9.971, 8.793, 0.176], [2.698, 4.461, 9.337], [0.344, 6.616, 8.495], [5.298, 4.29, 0.958], [2.594, 6.184, 6.424], [9.704, 0.558, 2.801]]}}, "run_times": ["melt and quench on the learned potential PET-MAD-S 1.6 (with VASP's single points, to correct its pressure), 6 runs (97 to 102 atoms): 7,197 to 10,166 s each on 4 vCPUs (AMD EPYC).", "r²SCAN+rVV10 relaxation in VASP, 6 runs (97 to 102 atoms): 293 to 1,806 s each on 16 vCPUs (AMD EPYC, Intel Xeon).", "r²SCAN response to a field in VASP, 4 runs (97 to 102 atoms): 2,634 to 3,010 s each on 16 vCPUs (AMD EPYC).", "r²SCAN response to a field in VASP (again, by damped steps, as the Born charges had missed their sum rule) (97 atoms): 4,346 s on 16 vCPUs (AMD EPYC).", "r²SCAN+rVV10 force constants in VASP, 4 runs (97 to 102 atoms): 1,022 to 2,022 s each on 16 vCPUs (AMD EPYC, Intel Xeon).", "r²SCAN+rVV10 elastic constants in VASP, 6 runs (97 to 102 atoms): 1,133 to 2,072 s each on 16 vCPUs (AMD EPYC, Intel Xeon).", "HSE06 levels in VASP, 4 runs (97 to 102 atoms): 352 to 574 s each on 16 vCPUs (AMD EPYC).", "r²SCAN optical spectrum in VASP, 4 runs (97 to 102 atoms): 882 to 1,296 s each on 16 vCPUs (AMD EPYC, Intel Xeon)."]}